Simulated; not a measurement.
{"material": "amorphous SiO₂/largely crystalline HfO₂ with an oxide layer of 75% B and 25% Pm", "family": "dipole layers between amorphous silica and largely crystalline hafnia", "design": {"dopant": "B", "codopant": "Pm", "share": 25}, "added_cations_1e14_per_cm2": {"B": 5.44, "Pm": 1.81}, "method": "Learned potentials made this structure. NEP89 quenched the two films, and PET-MAD relaxed them, and then, with every mass set to 25 u, melted the middle of the stack at 5000 K, held it at 3200 K for 4.5 ps, cooled it to 1400 K in 9 ps and then to 100 K, and relaxed it. r²SCAN in our DFT code at 500 eV (PAW, Γ point, dipole correction) then relaxed it for up to 12 steps, towards 0.12 eV/Å. Atoms tagged 0 stayed where the potentials put them, and those tagged 2 moved as one body. The undoped stacks' and crystalline oxides' values were calculated beforehand in our DFT code, with the same PAW files. A threshold shift is the vacuum step of a blank, which is the same stack with a layer of HfO₂, less this stack's. The learned potential is poor for open 4f shells, so it melted La in place of Pm, and only the DFT relaxation tells the two apart. There Pm is trivalent, with its 4f electrons held in the core, so their levels are left out of the gap.", "check_against_measurements": "This method missed its check: for six elements, differences between mean shifts were 0.32 V off, where 0.25 was allowed and predicting no change gives 0.44. That supports a large change's direction, and not its size. The other quantities are unchecked. No measured shift was compared for B. No measured shift was compared for Pm.", "limits": "There is no silicon channel, gate metal or fixed charge, and the layer was put at the interface by hand. The potentials have no explicit long-range electrostatics. PET-MAD's energies favour large dipoles more than r²SCAN's do, so it probably exaggerates differences between layers. The slab's free faces can set its gap. The melt's height is fixed by an assumed volume for each oxide, which the added thickness mostly repeats.", "note": "This is one small glass. Its step scatters from glass to glass by 0.6 to 1.2 V, depending on the layer, so only the mean of many is a prediction. A state's shares are as our DFT code divides it among the atoms, and another division would give other shares.", "caution": "Some of these results are doubtful; see the notes after them.", "zero_of_the_shifts": "The blank only adds HfO₂ to HfO₂, which should shift nothing, yet its vacuum step lies 0.26 ± 0.05 V from that of the stack with no layer, for an unknown cause. So the zero of these shifts is unsure by about that much, and those from the blank were mostly more negative than the measured ones.", "threshold_shift_of_all_cells_V": {"mean": -0.311, "standard_error": 0.077, "cells": 128, "mean_from_the_stack_with_no_layer": -0.047}, "r2SCAN": {"vacuum_step_hafnia_less_silica_eV": -1.828, "slab_gap_eV": 4.327, "highest_filled_state_shares": {"O": 0.95, "Si": 0.03, "Hf": 0.0, "B": 0.0, "Pm": 0.02}, "lowest_empty_state_shares": {"O": 0.39, "Si": 0.0, "Hf": 0.6, "B": 0.0, "Pm": 0.0}, "threshold_shift_V": 0.184, "largest_force_left_eV_per_angstrom": 0.44, "dopants": {"B": {"effective_coordination_number": 2.79, "oxygen_bond_angstrom": 1.355, "share_of_its_oxygens_on_Si": 0.0, "share_of_its_oxygens_on_Hf": 0.73}, "Pm": {"effective_coordination_number": 4.78, "oxygen_bond_angstrom": 2.312, "share_of_its_oxygens_on_Si": 0.33, "share_of_its_oxygens_on_Hf": 0.33}}, "Si_O_Si_bridges": 46, "oxygens_on_one_Si": 4, "O_O_bonds": 0}, "structure_from_the_learned_potentials": {"cell_angstrom": [10.5, 10.5, 29.0], "elements": "O O O O O O Si Si Si O O O Si O Si Si Si Si O O O O O Si O O O Si O O Si O O O Si O O O Si O O Si O O O O O Si Si O Si O O O O O Si O O Si O Si O Si Si Si O O Si O O O O Hf Hf O Hf Hf O O Hf O O O Hf O O O O O O O Hf O Hf O O O O O Hf Hf O O O Hf Hf Hf O Hf O Hf O O O Hf O Hf O O O O O Hf O O O O O Hf O O Hf O Hf O O O Hf O O Hf Hf O O O O O O O O B Pm B B O Pm O B O O B O B", "tags": "11001100000011010001100001110101101101101100000100001011100001010101011112222112122221212122212121222122211211112112121221211112221211111111221211111111111111111111", "positions_angstrom": [[0.686, 5.217, 12.03], [2.981, 5.514, 10.538], [2.245, 6.961, 6.022], [9.739, 0.756, 5.235], [0.682, 1.143, 11.068], [6.561, 9.673, 10.652], [4.377, 3.445, 6.803], [8.325, 4.834, 6.583], [2.793, 5.748, 6.95], [3.972, 4.904, 6.171], [1.731, 2.239, 8.873], [9.006, 8.667, 5.563], [5.389, 1.534, 11.832], [2.559, 7.522, 12.824], [6.05, 4.673, 8.811], [6.26, 9.455, 12.306], [5.438, 9.182, 6.639], [8.047, 7.608, 6.36], [8.058, 1.578, 7.006], [2.167, 3.215, 11.303], [3.767, 7.956, 10.373], [2.16, 9.079, 7.772], [0.265, 2.458, 6.812], [9.608, 6.411, 8.594], [4.755, 3.789, 8.363], [7.112, 4.075, 9.848], [8.998, 10.174, 15.911], [0.981, 10.075, 11.343], [3.973, 8.956, 5.964], [8.568, 4.387, 11.989], [6.451, 1.424, 6.884], [6.812, 2.319, 11.634], [3.241, 4.868, 13.005], [10.213, 9.863, 7.442], [9.884, 4.79, 11.115], [10.326, 3.504, 10.226], [1.187, 9.284, 5.365], [5.474, 6.005, 9.551], [4.694, 4.081, 13.065], [9.506, 5.06, 7.696], [9.485, 6.03, 10.154], [2.227, 4.766, 11.714], [5.422, 9.258, 8.282], [1.712, 4.614, 7.422], [3.032, 2.526, 6.689], [6.487, 8.022, 6.233], [5.645, 2.652, 6.171], [3.94, 6.512, 9.717], [9.346, 2.083, 6.146], [3.34, 6.514, 8.262], [2.411, 8.58, 6.236], [6.914, 4.845, 7.43], [5.764, 0.396, 12.89], [8.411, 7.38, 7.969], [0.596, 9.36, 9.937], [7.397, 8.964, 13.344], [1.098, 2.486, 10.339], [0.404, 7.352, 8.366], [8.251, 6.157, 5.646], [1.647, 2.975, 7.444], [6.047, 0.08, 6.08], [3.422, 8.474, 11.879], [5.942, 1.275, 8.416], [7.123, 3.888, 11.444], [10.173, 9.781, 5.821], [5.682, 10.459, 9.431], [8.738, 3.546, 5.662], [4.752, 0.862, 10.486], [0.667, 8.96, 8.386], [5.895, 4.7, 12.164], [2.589, 9.866, 11.67], [4.393, 2.57, 12.572], [2.057, 1.246, 19.948], [2.026, 4.358, 22.233], [9.024, 4.352, 22.239], [0.275, 0.217, 21.941], [0.28, 6.942, 23.334], [9.424, 5.337, 18.621], [0.474, 7.644, 15.249], [7.278, 5.467, 21.954], [7.516, 8.964, 15.374], [7.278, 0.218, 21.948], [5.529, 5.798, 23.765], [0.259, 2.938, 21.75], [3.776, 1.689, 23.334], [1.459, 6.304, 16.865], [2.025, 0.549, 23.751], [3.307, 3.197, 18.037], [5.523, 2.986, 23.718], [7.573, 1.731, 17.62], [2.035, 8.242, 23.697], [3.794, 8.191, 21.745], [0.271, 1.69, 23.333], [5.077, 4.163, 14.604], [3.785, 6.944, 23.333], [5.49, 1.572, 19.628], [9.03, 8.239, 23.711], [7.23, 5.789, 17.744], [2.031, 5.802, 23.757], [2.018, 2.988, 23.7], [5.53, 9.603, 22.229], [0.371, 2.235, 19.535], [9.026, 0.544, 23.759], [3.779, 0.218, 21.939], [5.535, 8.24, 23.709], [7.289, 8.325, 19.562], [3.934, 8.24, 19.593], [5.529, 4.353, 22.242], [5.761, 7.051, 19.476], [3.644, 2.322, 19.829], [9.227, 5.727, 16.642], [7.17, 2.598, 19.714], [5.521, 0.543, 23.756], [0.688, 6.166, 19.318], [0.228, 0.901, 17.991], [7.274, 1.69, 23.341], [5.549, 9.4, 20.147], [9.026, 9.603, 22.232], [0.516, 1.932, 14.754], [9.033, 5.796, 23.763], [3.784, 2.939, 21.752], [8.66, 4.123, 19.984], [3.782, 5.466, 21.949], [0.229, 8.104, 19.598], [2.038, 8.914, 20.05], [4.073, 5.305, 16.842], [6.031, 3.476, 17.446], [9.017, 2.987, 23.716], [7.272, 2.936, 21.756], [2.028, 9.608, 22.225], [8.85, 7.0, 19.618], [0.276, 5.464, 21.948], [5.368, 5.406, 18.508], [2.316, 3.549, 15.428], [8.942, 0.155, 18.018], [0.336, 3.806, 18.236], [8.898, 1.524, 19.717], [3.873, 0.474, 16.455], [4.24, 3.424, 16.237], [4.924, 8.546, 12.526], [0.274, 8.189, 21.748], [7.282, 6.944, 23.34], [2.117, 5.011, 18.362], [7.284, 8.188, 21.75], [3.764, 8.936, 17.737], [3.498, 6.26, 19.148], [2.137, 3.938, 20.153], [5.602, 4.167, 20.046], [7.517, 9.11, 17.754], [9.136, 9.487, 19.891], [0.158, 8.251, 17.566], [5.156, 0.451, 15.998], [0.575, 9.948, 14.765], [6.536, 2.29, 16.999], [1.37, 2.75, 15.112], [2.755, 9.067, 15.577], [2.763, 6.76, 14.889], [5.784, 9.857, 15.629], [7.949, 6.186, 16.613], [0.154, 9.646, 12.63], [7.439, 7.035, 15.695], [3.426, 9.589, 16.614], [5.745, 1.75, 15.973], [0.583, 7.369, 16.577]]}, "structure_after_r2SCAN": {"cell_angstrom": [10.5, 10.5, 29.0], "elements": "O O O O O O Si Si Si O O O Si O Si Si Si Si O O O O O Si O O O Si O O Si O O O Si O O O Si O O Si O O O O O Si Si O Si O O O O O Si O O Si O Si O Si Si Si O O Si O O O O Hf Hf O Hf Hf O O Hf O O O Hf O O O O O O O Hf O Hf O O O O O Hf Hf O O O Hf Hf Hf O Hf O Hf O O O Hf O Hf O O O O O Hf O O O O O Hf O O Hf O Hf O O O Hf O O Hf Hf O O O O O O O O B Pm B B O Pm O B O O B O B", "tags": "11001100000011010001100001110101101101101100000100001011100001010101011112222112122221212122212121222122211211112112121221211112221211111111221211111111111111111111", "positions_angstrom": [[0.721, 5.193, 12.04], [3.073, 5.432, 10.564], [2.245, 6.961, 6.022], [9.739, 0.756, 5.235], [0.651, 1.145, 11.09], [6.538, 9.615, 10.616], [4.377, 3.445, 6.803], [8.325, 4.834, 6.583], [2.793, 5.748, 6.95], [3.972, 4.904, 6.171], [1.731, 2.239, 8.873], [9.006, 8.667, 5.563], [5.429, 1.488, 11.806], [2.471, 7.374, 12.745], [6.05, 4.673, 8.811], [6.174, 9.365, 12.24], [5.438, 9.182, 6.639], [8.047, 7.608, 6.36], [8.058, 1.578, 7.006], [2.163, 3.184, 11.326], [3.658, 7.938, 10.347], [2.16, 9.079, 7.772], [0.265, 2.458, 6.812], [9.608, 6.411, 8.594], [4.755, 3.789, 8.363], [7.088, 4.079, 9.873], [8.382, 9.767, 15.744], [0.888, 10.061, 11.334], [3.973, 8.956, 5.964], [8.597, 4.364, 11.987], [6.451, 1.424, 6.884], [6.842, 2.29, 11.624], [3.258, 4.796, 13.076], [10.213, 9.863, 7.442], [9.908, 4.786, 11.116], [10.347, 3.511, 10.215], [1.187, 9.284, 5.365], [5.482, 6.018, 9.543], [4.719, 3.988, 13.092], [9.506, 5.06, 7.696], [9.506, 6.025, 10.157], [2.27, 4.732, 11.739], [5.422, 9.258, 8.282], [1.712, 4.614, 7.422], [3.032, 2.526, 6.689], [6.487, 8.022, 6.233], [5.645, 2.652, 6.171], [3.939, 6.499, 9.717], [9.346, 2.083, 6.146], [3.34, 6.514, 8.262], [2.411, 8.58, 6.236], [6.914, 4.845, 7.43], [5.815, 0.338, 12.853], [8.411, 7.38, 7.969], [0.567, 9.389, 9.904], [7.203, 8.708, 13.304], [1.1, 2.472, 10.344], [0.404, 7.352, 8.366], [8.251, 6.157, 5.646], [1.647, 2.975, 7.444], [6.047, 0.08, 6.08], [3.293, 8.416, 11.863], [5.942, 1.275, 8.416], [7.139, 3.869, 11.466], [10.173, 9.781, 5.821], [5.68, 10.443, 9.415], [8.738, 3.546, 5.662], [4.753, 0.82, 10.476], [0.667, 8.96, 8.386], [5.935, 4.664, 12.256], [2.466, 9.812, 11.725], [4.395, 2.528, 12.472], [1.511, 0.775, 19.6], [1.385, 3.792, 21.934], [8.382, 3.786, 21.94], [-0.366, -0.349, 21.642], [-0.361, 6.376, 23.035], [8.801, 4.84, 18.36], [-0.084, 7.163, 14.935], [6.636, 4.901, 21.655], [6.89, 8.548, 15.291], [6.636, -0.348, 21.649], [4.888, 5.232, 23.466], [-0.382, 2.373, 21.451], [3.135, 1.123, 23.035], [0.83, 5.772, 16.554], [1.384, -0.017, 23.452], [2.755, 2.837, 17.681], [4.882, 2.42, 23.419], [6.99, 1.293, 17.335], [1.394, 7.676, 23.398], [3.152, 7.625, 21.446], [-0.37, 1.124, 23.034], [5.059, 3.786, 14.634], [3.143, 6.378, 23.034], [4.896, 1.075, 19.39], [8.389, 7.673, 23.412], [6.796, 4.994, 17.37], [1.389, 5.236, 23.458], [1.377, 2.422, 23.401], [4.889, 9.038, 21.93], [-0.195, 1.78, 19.261], [8.385, -0.022, 23.46], [3.138, -0.348, 21.64], [4.893, 7.674, 23.41], [6.655, 7.853, 19.271], [3.287, 7.676, 19.265], [4.888, 3.787, 21.942], [5.194, 6.681, 18.637], [3.062, 1.884, 19.476], [8.793, 5.646, 16.429], [6.547, 2.138, 19.398], [4.88, -0.022, 23.457], [0.072, 5.686, 19.052], [-0.346, 0.425, 17.751], [6.633, 1.124, 23.042], [4.884, 8.805, 19.863], [8.384, 9.037, 21.932], [-0.071, 1.359, 14.586], [8.392, 5.23, 23.464], [3.143, 2.373, 21.453], [8.055, 3.638, 19.744], [3.14, 4.9, 21.65], [-0.4, 7.618, 19.273], [1.415, 8.39, 19.751], [3.471, 4.906, 16.432], [5.367, 2.935, 17.236], [8.376, 2.421, 23.417], [6.631, 2.371, 21.456], [1.387, 9.042, 21.926], [8.191, 6.509, 19.302], [-0.365, 4.898, 21.649], [4.776, 4.877, 18.104], [1.943, 2.828, 14.816], [8.354, -0.266, 17.806], [-0.295, 3.335, 17.92], [8.296, 1.078, 19.448], [3.309, 0.036, 16.413], [3.689, 3.015, 15.842], [4.789, 8.554, 12.473], [-0.367, 7.623, 21.449], [6.641, 6.378, 23.041], [1.48, 4.549, 18.056], [6.642, 7.622, 21.451], [3.023, 8.363, 17.414], [2.942, 5.689, 18.895], [1.467, 3.402, 19.832], [4.98, 3.716, 19.74], [6.882, 8.745, 17.516], [8.508, 8.993, 19.626], [-0.452, 7.739, 17.266], [4.536, -0.03, 15.826], [-0.158, 9.459, 14.608], [5.919, 1.803, 16.727], [0.9, 2.11, 14.687], [2.002, 8.884, 15.341], [2.194, 6.62, 14.783], [5.091, 9.356, 15.388], [7.42, 5.763, 16.366], [-0.079, 9.531, 12.472], [6.743, 6.594, 15.549], [2.724, 9.226, 16.424], [5.148, 1.246, 15.706], [-0.165, 6.768, 16.261]]}, "notes_on_the_results": {"known_limit": "Where our DFT code holds a lanthanide's 4f shell in the core, it uses pslibrary's PAW files with an added f projector. That projector was set by agreement with VASP, so a repeat in VASP isn't wholly independent. "}, "run_times": ["melt and quench of 2 cells with the learned potential PET-MAD, 64 runs (164 atoms): 3,337 to 7,454 s each on 4 vCPUs (AMD EPYC).", "r²SCAN relaxation in our DFT code, 128 runs (164 atoms): 127 to 736 s each on 16 vCPUs (AMD EPYC, Intel Xeon).", "HSE06 single point in our DFT code, 4 runs (164 atoms): 388 to 731 s each on 16 vCPUs (AMD EPYC, Intel Xeon)."]}